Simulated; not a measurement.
{"formula": "AgScSnSe3", "space_group": "Cmcm", "property": "elastic stiffness", "method": {"name": "r²SCAN, from the stresses under strains of about 1% with the atoms relaxed, at 0 K", "program": "dft", "known_error": "In our tests of r²SCAN on semiconductors and insulators without moments, the bulk modulus was typically 6% from the measured one (167 crystals), and the shear modulus 4%, mostly too high (57)."}, "notes": ["The constants are the independent ones, in Voigt's notation, with x along a and y in the plane of a and b.", "The first three moduli are a polycrystal's, as Hill's means of Reuss's and Voigt's bounds, and they give the sound speeds and the Debye temperature. The hydrostatic bulk modulus is a single crystal's, in the limit of zero pressure. The minimum conductivity is Cahill's estimate of what vibrations alone would carry in the same solid fully disordered, at high temperature, and isn't the crystal's.", "An elastically stable crystal can still have unstable vibrations.", "The values leave out spin–orbit coupling.", "The remaining notes are on the crystal's structure and ground state.", "r²SCAN puts Cu's and Ag's filled d levels too high, so such a compound's gap is typically 0.6 to 1.1 eV too narrow, and can close."], "caution": "Some of these results are doubtful; see the notes after them.", "structure": {"cell": {"a": 3.925, "b": 14.35, "c": 10.698}, "sites": [["Ag", "4c", 0, 0.3345, 0.25], ["Sc", "4a", 0, 0, 0], ["Sn", "4c", 0, 0.6765, 0.25], ["Se", "4c", 0, 0.0422, 0.25], ["Se", "8f", 0, 0.371, 0.0195]], "relaxed_in": "r²SCAN", "starting_structure": "a calculated one from the Open Quantum Materials Database"}, "values": {"bulk_modulus_GPa": 40.4, "shear_modulus_GPa": 20.8, "young_modulus_GPa": 53.2, "poisson_ratio": 0.28, "elastically_stable": true, "elastic_constants_GPa": {"C11": 74.6, "C12": 20.1, "C13": 29.3, "C22": 38.9, "C23": 30.7, "C33": 148, "C44": 12.6, "C55": 21.0, "C66": 21.0}, "density_g_per_cm3": 5.6, "hydrostatic_bulk_modulus_GPa": 34.0, "bulk_modulus_bounds_GPa": [34.0, 46.9], "shear_modulus_bounds_GPa": [18.5, 23.0], "universal_anisotropy_index": 1.6, "bulk_over_shear_modulus": 1.95, "young_moduli_along_x_y_z_GPa": [62.8, 29.7, 121], "linear_compressibilities_along_x_y_z_per_TPa": [7.34, 21.2, 0.9], "longitudinal_sound_speed_km_per_s": 3.49, "transverse_sound_speed_km_per_s": 1.93, "mean_sound_speed_km_per_s": 2.15, "debye_temperature_K": 218, "minimum_lattice_thermal_conductivity_W_per_m_K": 0.48}, "ground_state": {"method": "r²SCAN", "program": "dft", "energy_above_hull_meV_per_atom": 50, "magnetic_order": "none"}, "notes_on_the_results": {"notes": ["The crystal is so anisotropic that its polycrystal's bulk modulus, and what follows from that, is only a rough guide.", "The remaining notes are on the crystal's structure and ground state.", "The crystal's relaxation moved far from the starting structure."]}, "run_times": {"this_property": ["r²SCAN relaxation in a fixed cell for the elastic constants, 7 runs (12 atoms, 180 k-points): from 18 s (1 step) to 58 s (6 steps) on 16 vCPUs (Intel Xeon), summing to 4.0 min.", "r²SCAN single point for the elastic constants (12 atoms, 180 k-points): 25 s on 4 vCPUs (Intel Xeon).", "Together these used 65 vCPU-minutes."]}}